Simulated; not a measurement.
{"formula": "K3SrEu2O6", "space_group": "C2/m", "property": "magnetic ground state among collinear orders", "method": {"name": "r²SCAN", "program": "dft", "known_error": "On compounds whose moments are Eu's in our tests, it told rightly whether a magnet has a net moment or is an antiferromagnet in 40 of 65, gave a net moment to 25 of the 51 antiferromagnets, and gave moments to all 6 that have no magnetic order. Its competing phases and elements may have used any of our builds. Put on one zero, their energies agreed within 0.13 meV per atom in nine of ten, but about one magnetic run in fifty ended in another state."}, "notes": ["The moments are spins alone, and a site's is that within a sphere whose radius is about 0.4 of its atom's shortest bond.", "A label such as O1 counts that element's sites, in the structure's order.", "The polarisation is averaged over about 0.1 eV.", "r²SCAN can make the volume of a compound of divalent Eu 5% too small. It also binds trivalent Eu too weakly, by about 0.6 eV for each Eu atom beyond its usual error, in our test against measurement.", "r²SCAN can choose the wrong magnetic order in a metal."], "caution": "Some of these results are doubtful; see the notes after them.", "structure": {"cell": {"a": 6.179, "b": 10.802, "c": 6.506, "beta": 108.51}, "sites": [["K", "2a", 0, 0, 0], ["K", "4g", 0, 0.3359, 0], ["Sr", "2d", 0, 0.5, 0.5], ["Eu", "4h", 0, 0.1662, 0.5], ["O", "4i", 0.2058, 0, 0.6926], ["O", "8j", 0.2452, 0.3215, 0.6907]], "relaxed_in": "r²SCAN", "starting_structure": "a guess, made by putting other elements into another crystal's structure, and relaxing or resizing it with learned potentials"}, "values": {"magnetic_order": "ferromagnetic", "kind_of_order_is_decided_in_this_method": false, "net_moment_μB_per_formula_unit": 11.0, "magnetisation_T": 0.62, "site_moments_μB": {"Eu": 5.86, "O1": -0.17, "O2": -0.2}, "spin_polarisation_at_fermi_level_percent": 100, "whole_band_gap_of_the_insulating_spin_eV": 5.0, "list_of_orders": [{"order": "parallel spins", "energy_meV_per_magnetic_atom": 0}, {"order": "spins opposed in none of the Eu–Eu pairs at 3.58 Å and all at 6.51 Å", "energy_meV_per_magnetic_atom": 0.8}, {"order": "spins opposed in 1/3 of the Eu–Eu pairs at 3.58 Å and all at 6.51 Å", "energy_meV_per_magnetic_atom": 17.7}, {"order": "spins opposed in 1/3 of the Eu–Eu pairs at 3.58 Å and none at 6.51 Å", "energy_meV_per_magnetic_atom": 17.8}, {"order": "spins opposed in all of the Eu–Eu pairs at 3.58 Å and half at 6.51 Å", "energy_meV_per_magnetic_atom": 112}]}, "ground_state": {"method": "r²SCAN", "program": "dft", "energy_above_hull_meV_per_atom": 7}, "notes_on_the_results": {"notes": ["By their coarse meshes of k-points, the list's energies can be several meV off.", "Its Eu has a moment of about 6 μB, which marks it as trivalent, or nearly so. The real trivalent ion has no moment in its ground state, since its orbital moment, which is left out here, cancels its spin. r²SCAN also puts its one empty majority-spin 4f level at or just above the Fermi level, which closes any real gap or makes it far too narrow.", "The magnetic order is undecided, since the lowest states are too close to rank with confidence. One of them has opposed spins and no net moment, and the values are for another.", "This is the lowest state found from 13 collinear starts. The list's distances and energies, per Eu, are from rougher runs with fewer k-points, on the structure relaxed from parallel spins. With the full k-points, and relaxed only where that promised a gain, the best other state lies 0.7 meV per Eu higher. The list leaves out further states, from +18.8 up.", "It is a half-metal, with its gap in the minority spin. r²SCAN puts europium's filled 4f states too high, which often closes a gap, and then makes its magnetic order and spin polarisation unreliable. In that functional the crystal's electrons nearly fill whole bands, so the real one may well be a semiconductor."]}}